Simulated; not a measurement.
{"material": "amorphous AlLuO₃ on GaSb", "family": "amorphous insulators on silicon, germanium and other cubic channels", "design": {"channel": "GaSb", "host": "Al", "guest": "Lu", "share": 0.5, "nitrogen": 0}, "what": "one periodic stack of amorphous AlLuO₃ and GaSb(001), with two interfaces", "formula": "Al33Ga48Lu33O111Sb40", "method": "A stack is periodic, with two abrupt interfaces on GaSb(001), and has no native oxide, interlayer, hydrogen or fixed charge. Both of the channel's faces end in Ga. The insulator has just enough extra anions to take the electrons of the faces' cut bonds. The insulator was melted and quenched between the faces by the learned potential PET-MAD, with every mass set to 25 u, under restraints that keep the channel whole, its back bonds free of anions, the anions apart and the film unpolarised. Then r²SCAN relaxed it for up to about eight steps at one k-point, with the channel's inner planes held, and lined up the two sides by the potentials at their atoms. The insulator's edges are medians over 6 cells of the glass alone, which PET-MAD quenched and r²SCAN relaxed. They are from PBE0 with 1/ε∞ of exact exchange, in one snapshot of PET-MAD's zero-point and 300 K vibrations. The channel's edges are HSE06's at r²SCAN's lattice, with the valence edge raised as spin–orbit coupling raises r²SCAN's. The code is our DFT code, but for the channel's lattice and spin–orbit shift and the glass's ε∞, which are VASP's.", "check_against_measurements": {"summary": "This method failed its check, against internal photoemission from one group on 12 channels and photoemission from seven groups on silicon. Between channels, a change in the insulator's conduction edge over the channel's valence edge was 0.68 eV off (root mean square), where 0.5 was allowed and predicting no change gives 0.70. A change of insulator was 0.69 eV off for electrons, against 0.64, and 0.87 for holes, against 0.92. Without silica, both were about twice as far off as predicting no change. Against internal photoemission, the conduction edges of insulators other than silica lay 0.5 eV too low on silicon, on average, and 0.5 eV too high on germanium. Barriers for holes were 0.7 eV too high on average, and Al₂O₃'s and HfO₂'s on silicon 0.9 to 2.3 eV too high. Nine of the alloy channels weren't compared, SiGe among them. The channel's gap, which the barrier for electrons subtracts, is unchecked, as are the density, the permittivity and the bonds.", "properties": {}}, "caveats": ["The potential feels no long-range field, and it sets where the ions near the interface end up, and so the interface's dipole. Melting eight pairs again in r²SCAN moved their mean barriers by up to 0.7 eV, and the standard errors leave that out.", "A stack has a gap if r²SCAN gives it over 0.3 eV at its one k-point. The others are averaged in, and the mean is unsound if they are the majority.", "By our own rule, a cell is partly crystallised if its cations' strongest Bragg peak is over half a perfect crystal's. Glassy ones have 0.15 to 0.4 of it, and some lie between.", "The hybrid's gaps of these glasses can miss those of real films by about 2 eV either way. Silica's is 9.9 eV against a measured 8.9 (Afanas'ev and Stesmans, 2000)."], "against_photoemission": "This very pair wasn't compared. In the check's Al₂O₃ on GaSb, the insulator's conduction edge over the channel's valence edge is within 0.1 eV of one group's measured value, and the barrier for holes is 1.14 eV above what follows from that group's gap of the insulator. This design may miss by another amount.", "this_stack": {"electron_barrier_ev": 2.149, "hole_barrier_ev": 3.731, "r2scan_gap_at_one_k_point_ev": 1.159}, "mean_of_all_stacks": {"electron_barrier_ev": 2.304, "hole_barrier_ev": 3.576, "percent_with_a_gap": 90.0}, "partly_crystallised": false, "strongest_bragg_peak_of_the_cations": 0.254, "mean_atom_of_the_channel_faces": {"bonds_to_insulator_anions": 2.062, "bonds_to_insulator_cations": 0.062, "bonds_along_the_face": 0.0, "share_with_under_four_bonds": 0.0}, "largest_force_left_ev_angstrom": 0.079, "quench_ps": 14.1, "structure_from_learned_potential": {"lattice_angstrom": [[12.272, 0.0, 0.0], [0.0, 12.272, 0.0], [0.0, 0.0, 33.096]], "sites_fractional": [["Ga", 0.029, 0.0289, 0.4693], ["Ga", 0.2271, 0.2452, 0.4557], ["Ga", 0.035, 0.5311, 0.4615], ["Ga", 0.2395, 0.7156, 0.4655], ["Ga", 0.5438, 0.0512, 0.4725], ["Ga", 0.7507, 0.2571, 0.4428], ["Ga", 0.5243, 0.5481, 0.4675], ["Ga", 0.7372, 0.7351, 0.4685], ["Sb", 0.1218, 0.3843, 0.4114], ["Sb", 0.3849, 0.1299, 0.4218], ["Sb", 0.1254, 0.8705, 0.4243], ["Sb", 0.3806, 0.6295, 0.4155], ["Sb", 0.6172, 0.3999, 0.4146], ["Sb", 0.8901, 0.1193, 0.4148], ["Sb", 0.6281, 0.8843, 0.4245], ["Sb", 0.8769, 0.63, 0.4197], ["Ga", 0.0019, 0.2511, 0.3683], ["Ga", 0.2535, 0.9994, 0.3754], ["Ga", 0.0018, 0.7549, 0.3727], ["Ga", 0.257, 0.5035, 0.3691], ["Ga", 0.5003, 0.2545, 0.3719], ["Ga", 0.7506, 0.9977, 0.3723], ["Ga", 0.5067, 0.7609, 0.3725], ["Ga", 0.757, 0.5073, 0.3701], ["Sb", 0.125, 0.125, 0.3244], ["Sb", 0.375, 0.375, 0.3244], ["Sb", 0.125, 0.625, 0.3244], ["Sb", 0.375, 0.875, 0.3244], ["Sb", 0.625, 0.125, 0.3244], ["Sb", 0.875, 0.375, 0.3244], ["Sb", 0.625, 0.625, 0.3244], ["Sb", 0.875, 0.875, 0.3244], ["Ga", 0.0, 0.0, 0.2781], ["Ga", 0.25, 0.25, 0.2781], ["Ga", 0.0, 0.5, 0.2781], ["Ga", 0.25, 0.75, 0.2781], ["Ga", 0.5, 0.0, 0.2781], ["Ga", 0.75, 0.25, 0.2781], ["Ga", 0.5, 0.5, 0.2781], ["Ga", 0.75, 0.75, 0.2781], ["Sb", 0.125, 0.375, 0.2317], ["Sb", 0.375, 0.125, 0.2317], ["Sb", 0.125, 0.875, 0.2317], ["Sb", 0.375, 0.625, 0.2317], ["Sb", 0.625, 0.375, 0.2317], ["Sb", 0.875, 0.125, 0.2317], ["Sb", 0.625, 0.875, 0.2317], ["Sb", 0.875, 0.625, 0.2317], ["Ga", 0.0, 0.25, 0.1854], ["Ga", 0.25, 0.0, 0.1854], ["Ga", 0.0, 0.75, 0.1854], ["Ga", 0.25, 0.5, 0.1854], ["Ga", 0.5, 0.25, 0.1854], ["Ga", 0.75, 0.0, 0.1854], ["Ga", 0.5, 0.75, 0.1854], ["Ga", 0.75, 0.5, 0.1854], ["Sb", 0.125, 0.125, 0.139], ["Sb", 0.375, 0.375, 0.139], ["Sb", 0.125, 0.625, 0.139], ["Sb", 0.375, 0.875, 0.139], ["Sb", 0.625, 0.125, 0.139], ["Sb", 0.875, 0.375, 0.139], ["Sb", 0.625, 0.625, 0.139], ["Sb", 0.875, 0.875, 0.139], ["Ga", 0.0035, 0.999, 0.0929], ["Ga", 0.2472, 0.2529, 0.0929], ["Ga", 0.995, 0.5013, 0.092], ["Ga", 0.2469, 0.7559, 0.0934], ["Ga", 0.5026, 0.0013, 0.0895], ["Ga", 0.747, 0.2548, 0.0904], ["Ga", 0.4984, 0.5046, 0.0921], ["Ga", 0.747, 0.7517, 0.0919], ["Sb", 0.1165, 0.3685, 0.044], ["Sb", 0.3801, 0.1429, 0.0458], ["Sb", 0.1392, 0.8889, 0.0459], ["Sb", 0.3722, 0.6368, 0.0466], ["Sb", 0.6284, 0.3927, 0.0443], ["Sb", 0.8818, 0.1216, 0.0448], ["Sb", 0.6312, 0.8774, 0.04], ["Sb", 0.8651, 0.6208, 0.0472], ["Ga", 0.0354, 0.2036, 0.9966], ["Ga", 0.2583, 0.0279, 0.9971], ["Ga", 0.9939, 0.7631, 0.0123], ["Ga", 0.2578, 0.4911, 0.0062], ["Ga", 0.477, 0.2987, 0.0003], ["Ga", 0.8001, 0.9695, 0.9965], ["Ga", 0.5122, 0.7347, 0.9956], ["Ga", 0.7177, 0.5351, 0.9895], ["O", 0.3076, 0.4035, 0.8491], ["Lu", 0.1173, 0.1236, 0.9101], ["Al", 0.1854, 0.4959, 0.7007], ["O", 0.5175, 0.054, 0.6086], ["Al", 0.5943, 0.5183, 0.6426], ["O", 0.0432, 0.6961, 0.9659], ["O", 0.9964, 0.4878, 0.942], ["Al", 0.5639, 0.0436, 0.6607], ["Lu", 0.5855, 0.4582, 0.7361], ["O", 0.6366, 0.8259, 0.5613], ["O", 0.5459, 0.9399, 0.8019], ["Lu", 0.4287, 0.1847, 0.5794], ["Lu", 0.3817, 0.6583, 0.7565], ["Lu", 0.379, 0.9365, 0.5806], ["O", 0.747, 0.6376, 0.5752], ["O", 0.5685, 0.1636, 0.6912], ["O", 0.6431, 0.1667, 0.4663], ["O", 0.8011, 0.6201, 0.9503], ["O", 0.0261, 0.8305, 0.7461], ["Al", 0.9971, 0.6198, 0.855], ["Lu", 0.6377, 0.6679, 0.9162], ["O", 0.9202, 0.4749, 0.7978], ["Lu", 0.5725, 0.7797, 0.7039], ["O", 0.9071, 0.9119, 0.6757], ["O", 0.3215, 0.9798, 0.8098], ["O", 0.3542, 0.2466, 0.6318], ["Al", 0.7324, 0.9408, 0.9071], ["Al", 0.3122, 0.9763, 0.8627], ["Lu", 0.0889, 0.9744, 0.7147], ["O", 0.5377, 0.3076, 0.5558], ["Lu", 0.8535, 0.2089, 0.886], ["O", 0.5583, 0.2367, 0.9589], ["O", 0.36, 0.7084, 0.6872], ["O", 0.5644, 0.6566, 0.6537], ["O", 0.2208, 0.8352, 0.5789], ["Al", 0.4179, 0.8833, 0.7912], ["O", 0.4693, 0.3422, 0.7518], ["Lu", 0.865, 0.4502, 0.6841], ["O", 0.6207, 0.6511, 0.4902], ["Lu", 0.8913, 0.7612, 0.9294], ["O", 0.7345, 0.3462, 0.7189], ["O", 0.2565, 0.9974, 0.7282], ["O", 0.0744, 0.4352, 0.7267], ["Lu", 0.7873, 0.3488, 0.7866], ["O", 0.5876, 0.6127, 0.9759], ["O", 0.7017, 0.005, 0.6504], ["Lu", 0.6785, 0.986, 0.5832], ["O", 0.3458, 0.9821, 0.9569], ["O", 0.5201, 0.3456, 0.8397], ["Al", 0.2421, 0.3379, 0.6149], ["Al", 0.9137, 0.1247, 0.5529], ["O", 0.1523, 0.8477, 0.6745], ["O", 0.8739, 0.606, 0.881], ["O", 0.0798, 0.1121, 0.677], ["O", 0.0006, 0.7517, 0.6258], ["Lu", 0.3944, 0.3066, 0.6896], ["O", 0.9361, 0.1486, 0.6048], ["O", 0.0659, 0.71, 0.8924], ["Lu", 0.0742, 0.2528, 0.7128], ["Al", 0.9396, 0.8829, 0.6236], ["Lu", 0.1929, 0.4618, 0.5334], ["O", 0.263, 0.8507, 0.8819], ["Al", 0.644, 0.1309, 0.9411], ["O", 0.7882, 0.0966, 0.726], ["Lu", 0.8419, 0.6174, 0.7753], ["O", 0.5115, 0.4435, 0.6761], ["O", 0.6884, 0.9784, 0.8583], ["O", 0.5679, 0.7353, 0.8635], ["O", 0.2673, 0.1052, 0.8782], ["Lu", 0.3354, 0.8852, 0.6906], ["O", 0.7906, 0.3162, 0.4933], ["O", 0.383, 0.7554, 0.8125], ["O", 0.5016, 0.9212, 0.6746], ["O", 0.138, 0.3737, 0.8042], ["O", 0.7297, 0.4816, 0.6402], ["O", 0.1429, 0.2175, 0.603], ["O", 0.9844, 0.1072, 0.8585], ["Lu", 0.6644, 0.2202, 0.5256], ["O", 0.9868, 0.2341, 0.9427], ["Lu", 0.717, 0.8985, 0.7943], ["Al", 0.6813, 0.2008, 0.7233], ["Lu", 0.3158, 0.3907, 0.7811], ["O", 0.33, 0.3877, 0.5733], ["O", 0.8366, 0.4055, 0.5667], ["Al", 0.9005, 0.3662, 0.5209], ["Al", 0.807, 0.5207, 0.5967], ["O", 0.9674, 0.3207, 0.6667], ["O", 0.5932, 0.5211, 0.8731], ["Lu", 0.5658, 0.6649, 0.5538], ["O", 0.8212, 0.22, 0.8251], ["Al", 0.7814, 0.9737, 0.6944], ["O", 0.1605, 0.5934, 0.4852], ["Al", 0.8535, 0.5037, 0.9198], ["Al", 0.5523, 0.0081, 0.8493], ["O", 0.8319, 0.88, 0.5896], ["O", 0.005, 0.4589, 0.5096], ["O", 0.2819, 0.5217, 0.7386], ["Lu", 0.5975, 0.6244, 0.8154], ["Al", 0.9706, 0.9654, 0.863], ["O", 0.581, 0.0067, 0.9324], ["Al", 0.5168, 0.2452, 0.8003], ["O", 0.733, 0.4375, 0.943], ["Lu", 0.4027, 0.7404, 0.8765], ["Lu", 0.6116, 0.3617, 0.9059], ["O", 0.772, 0.0483, 0.9467], ["O", 0.5197, 0.5206, 0.5961], ["O", 0.385, 0.5745, 0.8944], ["O", 0.729, 0.7327, 0.7975], ["Al", 0.3539, 0.4772, 0.9323], ["O", 0.2964, 0.9624, 0.6331], ["O", 0.8872, 0.6101, 0.7135], ["O", 0.9475, 0.2853, 0.7602], ["Al", 0.0245, 0.4036, 0.7753], ["Lu", 0.1578, 0.1567, 0.5363], ["O", 0.9318, 0.5155, 0.6239], ["Al", 0.9915, 0.8327, 0.7965], ["O", 0.8678, 0.9016, 0.8892], ["O", 0.0705, 0.8814, 0.8365], ["O", 0.7727, 0.1063, 0.5509], ["Al", 0.2879, 0.7251, 0.5574], ["O", 0.2309, 0.606, 0.5761], ["Lu", 0.3809, 0.2403, 0.8676], ["Lu", 0.0081, 0.7314, 0.6923], ["Al", 0.1656, 0.4071, 0.8545], ["Al", 0.776, 0.7753, 0.559], ["Lu", 0.9788, 0.3308, 0.6035], ["Al", 0.4483, 0.4726, 0.8571], ["O", 0.4771, 0.788, 0.9427], ["O", 0.6914, 0.2096, 0.9007], ["O", 0.1501, 0.1191, 0.9746], ["Lu", 0.0832, 0.5971, 0.6137], ["Lu", 0.3967, 0.6277, 0.6358], ["O", 0.1479, 0.1227, 0.4723], ["O", 0.8943, 0.9443, 0.8044], ["O", 0.3204, 0.7582, 0.5087], ["O", 0.4379, 0.5343, 0.8064], ["Al", 0.0949, 0.595, 0.9329], ["O", 0.4688, 0.5203, 0.5191], ["O", 0.549, 0.0702, 0.5294], ["O", 0.976, 0.2528, 0.5388], ["O", 0.224, 0.302, 0.5085], ["O", 0.3086, 0.0796, 0.5551], ["O", 0.2524, 0.4155, 0.6625], ["O", 0.8918, 0.3759, 0.8911], ["O", 0.0793, 0.1059, 0.7614], ["O", 0.4165, 0.7376, 0.5845], ["O", 0.2537, 0.263, 0.7306], ["Lu", 0.253, 0.1151, 0.7726], ["O", 0.8217, 0.7769, 0.51], ["Al", 0.4612, 0.9321, 0.9345], ["O", 0.0565, 0.9704, 0.6128], ["O", 0.5126, 0.1416, 0.8436], ["O", 0.4342, 0.3766, 0.9077], ["Al", 0.1726, 0.8911, 0.6238], ["O", 0.9725, 0.695, 0.8105], ["O", 0.3756, 0.4128, 0.9814], ["Al", 0.0599, 0.1119, 0.6261], ["O", 0.2227, 0.5324, 0.9496], ["O", 0.1253, 0.6059, 0.6745], ["O", 0.0708, 0.9552, 0.9064], ["O", 0.1322, 0.3113, 0.8924], ["Al", 0.4629, 0.4287, 0.5597], ["O", 0.3643, 0.2253, 0.8026], ["O", 0.8978, 0.86, 0.9842], ["O", 0.7098, 0.8789, 0.726], ["O", 0.0062, 0.0431, 0.5254], ["Lu", 0.9217, 0.1214, 0.7895], ["Al", 0.1254, 0.8383, 0.8838], ["O", 0.6411, 0.2271, 0.774], ["O", 0.4329, 0.8314, 0.7428], ["O", 0.7177, 0.8135, 0.9294], ["O", 0.1242, 0.424, 0.5923], ["O", 0.7025, 0.5029, 0.7835], ["O", 0.5491, 0.6326, 0.7443], ["Al", 0.0159, 0.3611, 0.9182], ["O", 0.4464, 0.9409, 0.879], ["O", 0.0961, 0.5227, 0.8704]]}, "structure_after_r2scan": {"lattice_angstrom": [[12.272, 0.0, 0.0], [0.0, 12.272, 0.0], [0.0, 0.0, 33.096]], "sites_fractional": [["Ga", 0.0194, 0.0176, 0.4673], ["Ga", 0.2178, 0.2342, 0.4557], ["Ga", 0.0262, 0.5217, 0.4624], ["Ga", 0.233, 0.7036, 0.4665], ["Ga", 0.5371, 0.042, 0.4716], ["Ga", 0.742, 0.2469, 0.4416], ["Ga", 0.5147, 0.5337, 0.4673], ["Ga", 0.7257, 0.7216, 0.4694], ["Sb", 0.1189, 0.3795, 0.4119], ["Sb", 0.3794, 0.1248, 0.4219], ["Sb", 0.122, 0.8614, 0.425], ["Sb", 0.3759, 0.6237, 0.4158], ["Sb", 0.6141, 0.3934, 0.4136], ["Sb", 0.885, 0.1145, 0.4137], ["Sb", 0.6242, 0.8768, 0.4252], ["Sb", 0.8719, 0.6256, 0.4206], ["Ga", 0.999, 0.2485, 0.3682], ["Ga", 0.2494, 0.9942, 0.3757], ["Ga", 0.9978, 0.7506, 0.3729], ["Ga", 0.2533, 0.4997, 0.3691], ["Ga", 0.4956, 0.2496, 0.3716], ["Ga", 0.7456, 0.9924, 0.372], ["Ga", 0.5024, 0.7565, 0.3727], ["Ga", 0.7547, 0.5046, 0.3701], ["Sb", 0.125, 0.125, 0.3244], ["Sb", 0.375, 0.375, 0.3244], ["Sb", 0.125, 0.625, 0.3244], ["Sb", 0.375, 0.875, 0.3244], ["Sb", 0.625, 0.125, 0.3244], ["Sb", 0.875, 0.375, 0.3244], ["Sb", 0.625, 0.625, 0.3244], ["Sb", 0.875, 0.875, 0.3244], ["Ga", 0.0, 0.0, 0.2781], ["Ga", 0.25, 0.25, 0.2781], ["Ga", 0.0, 0.5, 0.2781], ["Ga", 0.25, 0.75, 0.2781], ["Ga", 0.5, 0.0, 0.2781], ["Ga", 0.75, 0.25, 0.2781], ["Ga", 0.5, 0.5, 0.2781], ["Ga", 0.75, 0.75, 0.2781], ["Sb", 0.125, 0.375, 0.2317], ["Sb", 0.375, 0.125, 0.2317], ["Sb", 0.125, 0.875, 0.2317], ["Sb", 0.375, 0.625, 0.2317], ["Sb", 0.625, 0.375, 0.2317], ["Sb", 0.875, 0.125, 0.2317], ["Sb", 0.625, 0.875, 0.2317], ["Sb", 0.875, 0.625, 0.2317], ["Ga", 0.0, 0.25, 0.1854], ["Ga", 0.25, 0.0, 0.1854], ["Ga", 0.0, 0.75, 0.1854], ["Ga", 0.25, 0.5, 0.1854], ["Ga", 0.5, 0.25, 0.1854], ["Ga", 0.75, 0.0, 0.1854], ["Ga", 0.5, 0.75, 0.1854], ["Ga", 0.75, 0.5, 0.1854], ["Sb", 0.125, 0.125, 0.139], ["Sb", 0.375, 0.375, 0.139], ["Sb", 0.125, 0.625, 0.139], ["Sb", 0.375, 0.875, 0.139], ["Sb", 0.625, 0.125, 0.139], ["Sb", 0.875, 0.375, 0.139], ["Sb", 0.625, 0.625, 0.139], ["Sb", 0.875, 0.875, 0.139], ["Ga", 0.0031, 0.9991, 0.0933], ["Ga", 0.2463, 0.2524, 0.0929], ["Ga", 0.9952, 0.5006, 0.0925], ["Ga", 0.2501, 0.7524, 0.0933], ["Ga", 0.5032, 0.9992, 0.0895], ["Ga", 0.7485, 0.2529, 0.0904], ["Ga", 0.4985, 0.5043, 0.0923], ["Ga", 0.7456, 0.7522, 0.0927], ["Sb", 0.1133, 0.3639, 0.0434], ["Sb", 0.3763, 0.1369, 0.0461], ["Sb", 0.1379, 0.8851, 0.047], ["Sb", 0.3748, 0.6329, 0.0454], ["Sb", 0.6238, 0.3859, 0.0436], ["Sb", 0.8762, 0.1163, 0.0444], ["Sb", 0.6252, 0.8701, 0.0388], ["Sb", 0.8598, 0.6169, 0.0494], ["Ga", 0.0297, 0.1959, 0.9973], ["Ga", 0.2517, 0.0216, 0.9981], ["Ga", 0.9894, 0.7601, 0.0165], ["Ga", 0.2613, 0.4831, 0.0078], ["Ga", 0.4721, 0.2879, 0.0], ["Ga", 0.7914, 0.9631, 0.9968], ["Ga", 0.5116, 0.7261, 0.9912], ["Ga", 0.7069, 0.526, 0.9894], ["O", 0.2881, 0.3786, 0.8439], ["Lu", 0.1061, 0.0973, 0.9116], ["Al", 0.165, 0.4684, 0.6991], ["O", 0.4961, 0.0281, 0.6069], ["Al", 0.5756, 0.4952, 0.6429], ["O", 0.0394, 0.6884, 0.9706], ["O", 0.995, 0.4706, 0.9401], ["Al", 0.5406, 0.0192, 0.6591], ["Lu", 0.5586, 0.4355, 0.7384], ["O", 0.6197, 0.8069, 0.56], ["O", 0.5323, 0.9163, 0.8014], ["Lu", 0.4167, 0.1604, 0.5749], ["Lu", 0.3618, 0.6307, 0.7543], ["Lu", 0.3581, 0.9122, 0.5816], ["O", 0.7282, 0.6171, 0.576], ["O", 0.5417, 0.1413, 0.6894], ["O", 0.6356, 0.1568, 0.4654], ["O", 0.8137, 0.5951, 0.9566], ["O", 0.005, 0.7988, 0.7466], ["Al", 0.9734, 0.5937, 0.8562], ["Lu", 0.6576, 0.6247, 0.9096], ["O", 0.8971, 0.4462, 0.7944], ["Lu", 0.551, 0.7553, 0.7018], ["O", 0.8867, 0.8892, 0.6756], ["O", 0.3055, 0.9438, 0.8078], ["O", 0.3423, 0.2229, 0.6281], ["Al", 0.7165, 0.9135, 0.9075], ["Al", 0.2945, 0.9468, 0.8605], ["Lu", 0.0628, 0.9463, 0.7145], ["O", 0.5231, 0.2897, 0.5538], ["Lu", 0.8397, 0.186, 0.889], ["O", 0.5503, 0.2217, 0.9589], ["O", 0.3385, 0.6804, 0.6864], ["O", 0.5456, 0.6335, 0.6531], ["O", 0.1988, 0.8082, 0.5796], ["Al", 0.4081, 0.8521, 0.7914], ["O", 0.4503, 0.3077, 0.7499], ["Lu", 0.8441, 0.4228, 0.6839], ["O", 0.6084, 0.6373, 0.4904], ["Lu", 0.883, 0.7482, 0.9352], ["O", 0.7095, 0.3217, 0.7187], ["O", 0.2305, 0.9671, 0.7273], ["O", 0.0562, 0.4065, 0.726], ["Lu", 0.7653, 0.3221, 0.7854], ["O", 0.5855, 0.6071, 0.9703], ["O", 0.6784, 0.9821, 0.6485], ["Lu", 0.6602, 0.9685, 0.5805], ["O", 0.3264, 0.9856, 0.953], ["O", 0.4987, 0.3173, 0.8382], ["Al", 0.2285, 0.3153, 0.6137], ["Al", 0.9007, 0.1063, 0.5511], ["O", 0.1289, 0.8199, 0.6742], ["O", 0.8466, 0.5829, 0.8818], ["O", 0.0564, 0.0843, 0.6764], ["O", 0.9768, 0.7279, 0.6255], ["Lu", 0.3818, 0.2739, 0.6874], ["O", 0.9219, 0.1281, 0.6031], ["O", 0.0508, 0.6772, 0.8949], ["Lu", 0.0547, 0.2241, 0.7124], ["Al", 0.9189, 0.8609, 0.6236], ["Lu", 0.1792, 0.4443, 0.5334], ["O", 0.2489, 0.8188, 0.8793], ["Al", 0.6289, 0.1121, 0.9396], ["O", 0.7597, 0.0709, 0.7236], ["Lu", 0.8185, 0.5907, 0.7749], ["O", 0.4913, 0.4212, 0.6764], ["O", 0.6732, 0.9529, 0.8587], ["O", 0.5639, 0.7109, 0.8676], ["O", 0.2447, 0.0759, 0.8738], ["Lu", 0.3115, 0.8575, 0.6901], ["O", 0.7808, 0.3057, 0.4919], ["O", 0.3964, 0.7202, 0.8137], ["O", 0.4774, 0.8984, 0.6739], ["O", 0.1175, 0.3276, 0.8009], ["O", 0.7104, 0.4556, 0.6395], ["O", 0.1278, 0.1954, 0.6032], ["O", 0.9704, 0.0807, 0.8605], ["Lu", 0.6568, 0.2099, 0.5251], ["O", 0.9796, 0.2151, 0.9429], ["Lu", 0.7017, 0.8775, 0.7909], ["Al", 0.6568, 0.1763, 0.7221], ["Lu", 0.2948, 0.3576, 0.777], ["O", 0.3149, 0.3724, 0.573], ["O", 0.8216, 0.3856, 0.566], ["Al", 0.8903, 0.3515, 0.5204], ["Al", 0.7884, 0.4988, 0.5967], ["O", 0.9488, 0.2957, 0.6662], ["O", 0.5689, 0.4961, 0.8681], ["Lu", 0.548, 0.6466, 0.5542], ["O", 0.8108, 0.2045, 0.8278], ["Al", 0.7587, 0.9506, 0.6925], ["O", 0.1518, 0.583, 0.4866], ["Al", 0.846, 0.4813, 0.9214], ["Al", 0.5377, 0.9835, 0.8492], ["O", 0.8108, 0.8615, 0.59], ["O", 0.9953, 0.4449, 0.5098], ["O", 0.2605, 0.4945, 0.7372], ["Lu", 0.5692, 0.612, 0.8138], ["Al", 0.9594, 0.9391, 0.8659], ["O", 0.5652, 0.9876, 0.9321], ["Al", 0.4974, 0.2151, 0.7996], ["O", 0.7059, 0.4406, 0.9355], ["Lu", 0.3993, 0.7177, 0.8815], ["Lu", 0.5886, 0.3412, 0.9026], ["O", 0.7579, 0.0309, 0.9451], ["O", 0.5038, 0.4989, 0.5957], ["O", 0.3664, 0.5485, 0.8903], ["O", 0.7064, 0.712, 0.7954], ["Al", 0.34, 0.4573, 0.9306], ["O", 0.2719, 0.9385, 0.6333], ["O", 0.8654, 0.582, 0.7134], ["O", 0.9253, 0.2559, 0.7588], ["Al", 0.004, 0.374, 0.7742], ["Lu", 0.1443, 0.1385, 0.5354], ["O", 0.9128, 0.4924, 0.6243], ["Al", 0.9699, 0.8058, 0.7972], ["O", 0.8545, 0.8788, 0.8912], ["O", 0.0506, 0.8507, 0.8378], ["O", 0.7598, 0.0894, 0.5495], ["Al", 0.2716, 0.7025, 0.5581], ["O", 0.2192, 0.5832, 0.5785], ["Lu", 0.3576, 0.2138, 0.8658], ["Lu", 0.9841, 0.7032, 0.6918], ["Al", 0.1457, 0.3774, 0.8496], ["Al", 0.7585, 0.7548, 0.5596], ["Lu", 0.9632, 0.3089, 0.6031], ["Al", 0.427, 0.4464, 0.8519], ["O", 0.4446, 0.7812, 0.9448], ["O", 0.6754, 0.1922, 0.8994], ["O", 0.1407, 0.1083, 0.976], ["Lu", 0.0637, 0.575, 0.6129], ["Lu", 0.3744, 0.5982, 0.6348], ["O", 0.1376, 0.1114, 0.4708], ["O", 0.8769, 0.921, 0.803], ["O", 0.3116, 0.7424, 0.5108], ["O", 0.4233, 0.4996, 0.7993], ["Al", 0.0861, 0.5837, 0.9403], ["O", 0.4555, 0.5034, 0.5185], ["O", 0.5401, 0.0601, 0.5286], ["O", 0.9627, 0.2356, 0.5377], ["O", 0.2136, 0.2849, 0.5092], ["O", 0.2925, 0.0555, 0.5533], ["O", 0.2365, 0.3894, 0.6617], ["O", 0.8791, 0.3534, 0.8953], ["O", 0.06, 0.078, 0.7616], ["O", 0.3991, 0.717, 0.5857], ["O", 0.2368, 0.2301, 0.728], ["Lu", 0.2337, 0.0844, 0.7714], ["O", 0.8099, 0.7571, 0.5116], ["Al", 0.4399, 0.9221, 0.9339], ["O", 0.0359, 0.9463, 0.6122], ["O", 0.4931, 0.1151, 0.8438], ["O", 0.4095, 0.349, 0.9064], ["Al", 0.1497, 0.8652, 0.6239], ["O", 0.9449, 0.6706, 0.8124], ["O", 0.3745, 0.4046, 0.9806], ["Al", 0.0435, 0.0883, 0.6253], ["O", 0.2159, 0.5206, 0.9511], ["O", 0.1026, 0.5784, 0.6737], ["O", 0.0612, 0.9255, 0.9075], ["O", 0.1225, 0.2872, 0.8908], ["Al", 0.4478, 0.4097, 0.5587], ["O", 0.3459, 0.1937, 0.8009], ["O", 0.8913, 0.8536, 0.9866], ["O", 0.6891, 0.8532, 0.7236], ["O", 0.9952, 0.0272, 0.5234], ["Lu", 0.9109, 0.0993, 0.7941], ["Al", 0.1117, 0.8062, 0.8841], ["O", 0.6225, 0.1962, 0.7741], ["O", 0.4092, 0.8054, 0.7423], ["O", 0.7084, 0.7852, 0.931], ["O", 0.108, 0.4025, 0.5918], ["O", 0.6793, 0.4796, 0.784], ["O", 0.5291, 0.6118, 0.7418], ["Al", 0.0098, 0.3408, 0.9174], ["O", 0.4292, 0.9191, 0.8784], ["O", 0.0679, 0.4899, 0.8584]]}, "definitions": "The barrier for holes is the channel's valence edge less the insulator's, and that for electrons is the insulator's conduction edge less the channel's. By our own rule, the glass's valence edge passes over one filled level for every 20 anions, which in oxides usually puts it 0.2 to 0.7 eV under the highest, and with nitrogen can put it further. Its conduction edge passes over up to as many empty levels that are spread over fewer than ten atoms.", "run_times": ["r²SCAN and HSE06 on the channel's crystal in our DFT code (8 atoms): 64 s on 16 vCPUs (AMD EPYC).", "melt, quench and vibrations of the glass with PET-MAD, 6 runs (110 atoms): 2,992 to 3,443 s each on 4 vCPUs (AMD EPYC).", "r²SCAN relaxation of the glass in our DFT code, 6 runs (110 atoms): 153 to 963 s each on 16 vCPUs (AMD EPYC, Intel Xeon).", "levels of the glass in our DFT code, once with HSE06 and twice with dielectric-dependent PBE0, 6 runs (110 atoms): 305 to 1,086 s each on 16 vCPUs (AMD EPYC, Intel Xeon).", "melt and quench of the insulator on the channel with PET-MAD, 10 runs (265 atoms): 640 to 1,580 s each on 16 vCPUs (AMD EPYC, Intel Xeon).", "r²SCAN relaxation of the stack in our DFT code, 10 runs (265 atoms): 433 to 1,292 s each on 16 vCPUs (AMD EPYC, Intel Xeon)."]}